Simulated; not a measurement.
{"formula": "Gd11Y5O24", "space_group": "C2", "property": "relaxed structure and formation energy", "method": {"name": "r²SCAN", "program": "dft", "known_error": "On oxides and halides in our tests, it missed measured formation enthalpies by 0.07 eV per atom and volumes by 1% on average. Its competing phases and elements may have used any of our builds. Put on one zero, their energies agreed within 0.13 meV per atom in nine of ten, but about one magnetic run in fifty ended in another state."}, "notes": ["A learned potential took the relaxation's first steps, and DFT finished it. No distortion of lower symmetry was looked for, except any that an order of spins or orbitals brings, so the crystal may be unstable against one.", "The hull is built from a list of measured and predicted phases of these elements, in the same method. Most of those were relaxed by a learned potential and then loosely by DFT, which in a few left the potential's cell as it was.", "In our tests the cohesive energies of 22 transition metals missed by 0.4 eV per atom on average, and a compound carries its elements' errors in proportion.", "A label such as Gd1 counts that element's sites, in the structure's order.", "The formation energy is relative to ferromagnetic hcp Gd, hcp Y (ferromagnetic in r²SCAN, unlike the real metal; the moments lower that metal by about 40 meV per Y atom) and O₂ molecules.", "The gap in r²SCAN is typically 20 to 30% too narrow, by our tests.", "r²SCAN can choose the wrong magnetic order, or give one to a crystal that really has none."], "structure": {"cell": {"a": 15.182, "b": 10.738, "c": 10.741, "beta": 134.95}, "sites": [["Gd", "2a", 0, -0.0003, 0], ["Gd", "2a", 0, 0.5, 0], ["Gd", "2b", 0, 0.4355, 0.5], ["Gd", "4c", 0.2173, 0.9673, 0.4679], ["Gd", "4c", 0.2181, 0.4677, 0.9682], ["Gd", "4c", 0.2495, 0.217, 0.7171], ["Gd", "4c", 0.2498, 0.7182, 0.7816], ["Y", "2b", 0, 0.9346, 0.5], ["Y", "4c", 0.0005, 0.217, 0.7499], ["Y", "4c", -0.0002, 0.7181, 0.2502], ["O", "4c", 0.0962, 0.0871, 0.4871], ["O", "4c", 0.0976, 0.3463, 0.9868], ["O", "4c", 0.0978, 0.5892, 0.7084], ["O", "4c", 0.0978, 0.8463, 0.2086], ["O", "4c", 0.1279, 0.8588, 0.7786], ["O", "4c", 0.1288, 0.0783, 0.9769], ["O", "4c", 0.1287, 0.3563, 0.4761], ["O", "4c", 0.1288, 0.5782, 0.2814], ["O", "4c", 0.1375, 0.816, 0.5175], ["O", "4c", 0.1394, 0.6204, 0.0179], ["O", "4c", 0.1396, 0.1202, 0.2616], ["O", "4c", 0.1396, 0.3155, 0.7608]], "relaxed_in": "r²SCAN", "before_relaxation": {"source": "a guess, made by putting other elements into another crystal's structure, and relaxing or resizing it with learned potentials", "space_group": "C2", "cell": {"a": 15.184, "b": 10.737, "c": 10.737, "beta": 134.98}, "sites": [["Gd", "2a", 0, 0, 0], ["Gd", "2a", 0, 0.5002, 0], ["Gd", "2b", 0, 0.4354, 0.5], ["Gd", "4c", 0.2171, 0.9674, 0.4678], ["Gd", "4c", 0.218, 0.4679, 0.9682], ["Gd", "4c", 0.2496, 0.2172, 0.7174], ["Gd", "4c", 0.2497, 0.7183, 0.7818], ["Y", "2b", 0, 0.9347, 0.5], ["Y", "4c", 0.0002, 0.2171, 0.7497], ["Y", "4c", 0, 0.7181, 0.2506], ["O", "4c", 0.0963, 0.087, 0.4872], ["O", "4c", 0.0974, 0.3466, 0.9865], ["O", "4c", 0.0977, 0.5888, 0.7083], ["O", "4c", 0.0975, 0.8465, 0.2084], ["O", "4c", 0.1279, 0.8587, 0.7789], ["O", "4c", 0.129, 0.0786, 0.9768], ["O", "4c", 0.1291, 0.3564, 0.4765], ["O", "4c", 0.1292, 0.5785, 0.2819], ["O", "4c", 0.1376, 0.816, 0.518], ["O", "4c", 0.1391, 0.6206, 0.0178], ["O", "4c", 0.1397, 0.1204, 0.2613], ["O", "4c", 0.1395, 0.3152, 0.7607]]}}, "values": {"formation_energy_eV_per_atom": -3.768, "energy_above_hull_meV_per_atom": 0, "cohesive_energy_eV_per_atom": 7.09, "band_gap_eV": 4.11, "gap_is_direct": false, "least_direct_gap_eV": 4.16, "density_g_per_cm3": 6.86, "volume_Å3_per_atom": 15.49, "magnetic_order": "ferrimagnetic", "kind_of_order_is_decided_in_this_method": true, "net_moment_μB_per_formula_unit": 7.0, "dimensions_of_bonding": 3, "is_polar": true, "nearest_neighbours_Å": {"Y–O": 2.26, "Gd–O": 2.29}, "neighbours": {"Gd1, Gd2, Gd3, Gd4, Gd5, Gd6 and Gd7": "6 O at 2.29 to 2.38 Å", "Y1, Y2 and Y3": "6 O at 2.26 to 2.34 Å", "O1, O5 and O9": "2 Y at 2.26 to 2.34 Å and 2 Gd at 2.29 to 2.37 Å", "O2, O3, O4, O6, O7, O8, O10, O11 and O12": "3 Gd at 2.29 to 2.38 Å and 1 Y at 2.29 to 2.30 Å"}, "shortest_distances_of_other_pairs_Å": {"Y–Y": 3.55, "Gd–Y": 3.55, "Gd–Gd": 3.57}, "lowest_mixture_of_other_formulas": [{"formula": "Gd2O3", "space_group": "Ia-3", "share_of_atoms": 0.688, "formation_energy_eV_per_atom": -3.722, "structure_is_from": "the Materials Project"}, {"formula": "Y2O3", "space_group": "Ia-3", "share_of_atoms": 0.312, "formation_energy_eV_per_atom": -3.871, "structure_is_from": "the Materials Project"}], "energy_above_that_mixture_meV_per_atom": 0}, "notes_on_the_results": {"notes": ["Through its 6 O, each Gd shares edges with 3 to 4 Gd and 2 to 3 Y, and corners with 3 to 4 Gd (Gd–O–Gd 124 to 125°) and 2 to 3 Y. Through its 6 O, Y1 shares edges with 4 Gd and 2 Y, and corners with 4 Gd and 2 Y (Y–O–Y 125°). Through its 6 O, Y2 shares edges with 6 Gd, and corners with 5 Gd and 1 Y (Y–O–Y 125°). Through its 6 O, Y3 shares edges with 5 Gd and 1 Y, and corners with 6 Gd.", "Another structure of this formula, one built by analogy in space group P1, lies 2 meV per atom above the crystal, which counts as a tie, and has nearly the same volume.", "The relaxed crystal is itself among the listed phases, one built by analogy with a form of Tm₁₁Y₅O₂₄.", "The band gap runs from the top of the valence bands at a point near k = (0, 0.42, 0) in the majority spin to the bottom of the conduction bands at Γ in the other. At their nearest, the two edges' k-points lie 0.25 Å⁻¹ apart. The least direct gap within one spin lies at Γ. Here k is in the reciprocal axes of the conventional cell."]}, "run_times": {"relaxation_and_ground_state": ["The learned potential PET-OMat, first guess at the structure, which DFT may not use (40 atoms): 9 s on 4 vCPUs (Intel Xeon).", "r²SCAN single point, 77 runs (spin-polarised): from 17 s (40 atoms, 24 k-points, light settings) to 3.2 min (80 atoms, 36 k-points) on 16 vCPUs, summing to 50 min.", "r²SCAN relaxation (40 atoms, 24 k-points, spin-polarised, 6 steps): 65 s on 16 vCPUs (AMD EPYC).", "r²SCAN single point with band energies, 3 runs (40 atoms, 72 k-points, spin-polarised): from 91 s (bands at 17 k-points) to 3.3 min (bands at 69 k-points) on 16 vCPUs (AMD EPYC), summing to 6.6 min.", "Together these used 15 vCPU-hours."]}}